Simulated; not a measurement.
{"material": "amorphous B₄₈Al₂₉P₁₄Si₉ oxide", "nominal_atomic_percent": {"Al": 10.8, "B": 17.88, "O": 62.76, "P": 5.21, "Si": 3.35}, "how_its_cells_were_made": "The learned potential PET-MAD-S 1.6 cooled 6 melts of about 100 atoms (starting temperature 3400 to 4000 K) at 94 to 110 K/ps, with its pressure corrected to DFT's, to 45% of their starting temperature, and then to 300 K in a few ps. VASP, in r²SCAN+rVV10 without spin, then relaxed each glass's atoms and volume at 0 K. Springs kept the hot anions from pairing. So fast a quench leaves more disorder than a real glass has, and the composition may really crystallise or unmix.", "cell": "Number 5 of 6. One cell's values scatter about the glass's.", "atoms_in_the_cell": {"Al": 11, "B": 18, "O": 64, "P": 5, "Si": 4}, "structure": {"method": "A learned potential's quench, last relaxed in r²SCAN+rVV10 by our DFT code.", "cubic_cell_side_angstrom": 11.05, "positions_angstrom": {"Al": [[0.35, 10.72, 7.94], [4.14, 0.12, 0.22], [6.33, 5.87, 0.59], [10.96, 1.84, 1.39], [10.83, 8.34, 5.06], [3.9, 0.69, 3.2], [6.67, 2.41, 7.62], [10.35, 2.76, 3.82], [7.66, 0.47, 0.42], [0.25, 4.91, 1.16], [2.81, 1.32, 5.76]], "B": [[3.05, 10.57, 7.16], [10.33, 6.71, 10.08], [5.8, 4.31, 2.69], [2.44, 4.49, 3.1], [0.65, 6.46, 3.0], [7.63, 1.75, 3.06], [6.45, 9.33, 7.29], [2.6, 8.78, 10.94], [0.86, 9.47, 1.39], [7.42, 4.36, 9.39], [1.68, 3.72, 5.04], [10.98, 7.97, 7.99], [10.07, 7.77, 1.36], [9.23, 1.92, 10.57], [6.0, 9.69, 3.21], [9.68, 4.27, 9.9], [3.97, 2.95, 1.5], [5.93, 0.04, 9.21]], "O": [[7.26, 0.97, 2.02], [9.09, 8.54, 4.88], [2.02, 2.89, 9.38], [8.15, 1.92, 6.84], [1.57, 5.46, 2.53], [0.15, 9.17, 8.59], [2.71, 4.48, 4.43], [6.66, 1.73, 4.15], [8.7, 7.88, 1.9], [3.09, 0.71, 9.95], [0.36, 9.97, 4.66], [6.03, 0.95, 8.32], [4.64, 6.05, 0.26], [5.51, 8.5, 6.77], [2.57, 7.48, 10.47], [2.38, 0.54, 4.17], [8.67, 0.15, 5.09], [5.74, 4.06, 4.1], [4.58, 7.24, 8.87], [6.42, 8.91, 2.13], [0.46, 3.88, 4.46], [10.3, 5.32, 10.6], [10.05, 3.02, 10.35], [7.2, 4.8, 10.64], [7.98, 9.78, 0.39], [3.74, 9.47, 0.1], [1.62, 4.6, 0.1], [8.7, 2.51, 3.23], [6.71, 9.69, 4.36], [8.77, 4.45, 8.95], [10.64, 6.85, 8.79], [4.82, 10.33, 3.07], [3.22, 5.08, 9.37], [4.26, 1.97, 4.42], [2.02, 2.81, 5.99], [6.94, 7.5, 0.2], [3.91, 1.35, 1.55], [0.09, 1.18, 3.05], [9.65, 1.06, 0.54], [5.81, 0.15, 10.59], [8.01, 1.62, 10.12], [10.74, 6.48, 1.94], [2.89, 3.51, 2.26], [10.08, 7.66, 10.98], [10.79, 8.89, 1.86], [3.78, 3.26, 0.03], [0.06, 7.79, 6.67], [5.66, 2.8, 6.23], [10.22, 2.0, 5.46], [1.36, 1.64, 0.42], [1.56, 10.31, 2.22], [3.24, 9.44, 7.96], [6.4, 5.41, 2.27], [5.26, 3.34, 1.89], [6.52, 3.81, 8.57], [1.79, 0.03, 6.95], [1.35, 9.28, 0.14], [10.75, 3.46, 1.96], [4.0, 0.22, 6.52], [5.91, 9.68, 8.64], [9.94, 0.25, 7.23], [0.66, 7.2, 4.06], [0.64, 0.83, 9.24], [7.61, 9.69, 6.82]], "P": [[7.54, 8.53, 1.13], [5.62, 2.67, 4.74], [2.68, 3.98, 10.31], [9.25, 1.12, 6.18], [1.76, 1.43, 10.03]], "Si": [[0.97, 10.94, 3.6], [8.07, 9.67, 5.21], [3.78, 6.5, 10.08], [4.6, 8.62, 8.12]]}}, "density": {"method": "The volume that VASP's r²SCAN+rVV10 gave after the learned potential's quench.", "known_error": "It was 4% from the measured density (root mean square) in 45 oxide glasses and dense films.", "g_per_cm3": 2.19}, "thermal_conductivity": {"method": "Calculated by the harmonic theory of Allen and Feldman, in r²SCAN+rVV10 without spin, by our plane-wave PAW DFT code. That relaxed the cell's atoms again at its volume, to 0.003 eV/Å, and found its force constants by perturbation theory, at 500 eV and Γ. They were interpolated to 4×4×4 wavevectors, with the long-ranged forces of the Born charges. A mode's diffusivity sums its couplings to the others by the heat flux, and we gave that sum's delta function a Gaussian's standard deviation of 1.7 meV, which is four spacings of the lower half of the modes. The modes have Bose–Einstein statistics, and the structure is frozen at every temperature. Anharmonicity, the long free paths of sound waves, any electrons' heat and a film's interfaces are left out.", "known_error": "It usually reads low, and it failed its check on films. For about 55 bulk oxide glasses at room temperature, it gave a median 0.8 of the measured value, and 0.65 to 1.1 for eight in ten. About a quarter of those were measured as diffusivities, which we multiplied by our own heat capacities. For 19 oxide and nitride films the median was 0.8 too, but that range was 0.5 to 1.6, and it predicted the changes between one laboratory's films no better than assuming none. In–Zn and In–Ga–Zn oxides read 0.45 to 0.75, and no oxide of Hf or Zr could be checked. Other temperatures are nearly unchecked, and the cold values can be much lower still, as Si₃N₄'s was at 100 K.", "at_300_k_w_per_m_k": 0.701, "along_x_y_and_z_at_300_k_w_per_m_k": [0.675, 0.726, 0.703], "by_temperature_w_per_m_k": {"100 K": 0.343, "150 K": 0.475, "200 K": 0.572, "250 K": 0.645, "300 K": 0.701, "400 K": 0.78, "500 K": 0.831, "600 K": 0.865}}, "dielectric_response": {"method": "Perturbation theory in r²SCAN+rVV10 by our DFT code, on a shifted 2×2×2 mesh, with the ions' part from the harmonic modes at Γ. One soft mode can dominate that part in a cell.", "known_error": "These weren't themselves checked against measurements. In 356 oxide cells both constants were a median 2% above those of a method in VASP, whose static constant erred by about 25% against measured oxides. That one was 1.6 to 1.8 times too high for five of nine films with much La or Zr, and only 0.4 to 0.6 of the four highest measured constants, those of Nb₂O₅, SrTa₂O₆, LaLuO₃ and a bismuth borate.", "electronic_dielectric_constant": 2.22, "static_dielectric_constant": 4.56, "mean_born_charges_e": {"Al": 2.79, "B": 2.18, "O": -1.56, "P": 3.5, "Si": 3.14}}, "run_times": ["r²SCAN+rVV10 relaxation, perturbation theory with a field and Allen–Feldman sums in our DFT code (102 atoms): 357 s on 16 vCPUs (AMD EPYC)."]}